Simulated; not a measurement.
{"formula": "BaPtRhO6", "space_group": "P312", "property": "a calculation that gave no result", "of": {"calculation": "a fit to the energies of spin orders", "settings": {"transition": "Néel"}}, "method": {"name": "a fit to the energies of spin orders, for the crystal as relaxed in r²SCAN", "program": "The DFT code for the ground state"}, "notes": ["The remaining notes are on the crystal's structure and ground state.", "The ground state's two gaps alone don't show whether spin–orbit coupling has inverted the bands.", "The magnetic orders were compared without spin–orbit coupling, which is strong on Rh, and can change which is lowest.", "r²SCAN can choose the wrong magnetic order, or give one to a crystal that really has none."], "caution": "The crystal's structure or ground state is in some doubt; see the notes after the results.", "structure": {"cell": {"a": 5.234, "c": 5.748}, "sites": [["Ba", "1a", 0, 0, 0], ["Pt", "1d", "1/3", "2/3", 0.5], ["Rh", "1f", "2/3", "1/3", 0.5], ["O", "6l", 0.3768, 0.004, 0.3139]], "relaxed_in": "r²SCAN", "starting_structure": "a calculated one from the Alexandria database"}, "ground_state": {"method": "r²SCAN", "program": "dft", "energy_above_hull_meV_per_atom": 53, "magnetic_order": "antiferromagnetic", "kind_of_order_is_decided_in_this_method": false}, "notes_on_the_results": {"notes": ["The calculation in r²SCAN gave no ordering temperature. The couplings were to be fitted to the energies of collinear orders. 14 runs were made, in cells of up to 18 atoms, of which 9 are left out, for moments that changed their sizes or directions. The k-meshes have 147 to 343 points. That leaves too few to fix the couplings, so there are no values. Spins that turn over or change size with their order don't follow a Heisenberg model.", "The remaining notes are on the crystal's structure and ground state.", "The magnetic order is undecided, since the lowest states are too close to rank with confidence.", "The Rh ions lie on a symmetry axis and, by a rough count from the net moment, may have their d level partly filled, and no run started from a Jahn–Teller distortion that alternates from ion to ion. So r²SCAN could have missed a gap that needs such a distortion, or an order of the orbitals or charges.", "Without a U, the gap in r²SCAN of a compound with moments on an open d shell can be several times too narrow."]}, "run_times": {"this_calculation": ["r²SCAN single point, 12 runs (18 atoms, spin-polarised): from 14 s (196 k-points) to 45 s (150 k-points) on 16 vCPUs (AMD EPYC), summing to 4.9 min.", "r²SCAN single point, 2 runs (9 atoms, 7×7×7 k-mesh, spin-polarised): 22 to 26 s each on 4 vCPUs (AMD EPYC).", "Together these used 82 vCPU-minutes."]}}